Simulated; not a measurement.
{"formula": "PdIn6Ge2", "space_group": "P-62m", "property": "Bader charges", "method": {"name": "r²SCAN, with Bader's analysis of the density", "program": "our DFT code", "known_error": "In our tests on over 100 crystals, our DFT code's and VASP's mean charges of an element differed by 0.01 e in the median, and by about 0.3 e at most, in perchlorates, where our DFT code's match a calculation with all the electrons."}, "notes": ["A Bader charge is not an oxidation state: in a salt it's usually smaller, and in an alloy it also counts how the atoms share the space.", "Our own script averages the atoms' charges, and gives any maximum of the density on a bond between two like atoms of a non-metal or metalloid to those atoms.", "Electrons between the atoms, as in an electride, count as an atom's unless the density has a maximum there."], "values": {"mean_charges_e": {"Pd": -0.89, "In": 0.35, "Ge": -0.6}, "mean_basin_volumes_Å3": {"Pd": 21.4, "In": 22.4, "Ge": 24.2}}, "structure": {"cell": {"a": 7.469, "c": 4.221}, "sites": [["Pd", "1a", 0, 0, 0], ["In", "3f", 0.3864, 0, 0], ["In", "3g", 0.7454, 0, 0.5], ["Ge", "2d", "1/3", "2/3", 0.5]], "relaxed_in": "r²SCAN", "starting_structure": "a calculated one from the Open Quantum Materials Database"}, "ground_state": {"method": "r²SCAN", "program": "our DFT code", "energy_above_hull_meV_per_atom": 104, "magnetic_order": "none"}, "run_times": {"this_property": ["Our DFT code, r²SCAN single point with Bader charges (9 atoms, 588 k-points): 61 s on 4 vCPUs (Intel Xeon)."]}}